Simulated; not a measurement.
{"formula": "Sr2Pt3Al9", "space_group": "C2/c", "property": "orbital make-up of the electronic states", "method": {"name": "r²SCAN, with Löwdin's projections of the states", "program": "our DFT code", "known_error": "In our tests on 61 crystals, our DFT code and VASP agreed within 0.05 eV on a centre and 1 point on a share nine times in ten, but another choice of orbitals often changes a share by 10 to 60% of itself, and typically moves a centre by 0.1 eV, or by 0.3 for an early metal's d and 0.7 for a metal's p."}, "notes": ["Our DFT code projects the states on free atoms' orbitals, made orthogonal by Löwdin's method, and our own script averages over energy, so counts and shares are approximate.", "A shell's centre is the mean energy of the middle 80% of its filled states, over all its element's atoms, and its marks are the means around their 10% and 90% points. Its count includes its share of the bonds, so a formally empty shell has one too.", "Energies are from the Fermi level, and states are counted down to −12 eV, or −17 for Al 3p. A shell may have gaps between its marks, so its centre is a mean and needn't be a level. Weight in a distant band can pull a mark far out, and the centre too.", "Densities of states are of both spins, and are converged to about 5%, except beside narrow peaks and in dips. Those at the Fermi level are averaged over about 0.1 eV, so beside a steep edge they take in its tail.", "The rest of the states lies in shells that aren't named, such as most elements' outer s, or in no orbital, as between the atoms. Most metals' empty p shells aren't projected on, so their neighbours' counts and shares take in part of that weight.", "The empty d shell of Sr is projected on for the shares, and not for the counts.", "The d shell of Sr is wide enough to take in part of the neighbours' states, so its weight at the Fermi level can be too high.", "These states are calculated without spin–orbit coupling, which would split Pt 5d."], "values": {"filled_shells": {"Pt 5d": {"electrons_per_atom": 9.0, "centre_eV": -4.38, "lower_mark_eV": -5.8, "upper_mark_eV": -2.7}, "Al 3p": {"electrons_per_atom": 2.3, "centre_eV": -3.51, "lower_mark_eV": -7.7, "upper_mark_eV": -0.7}}, "states_at_the_fermi_level_per_eV_per_atom": 0.17, "mean_states_per_eV_per_atom_in_ranges_from_the_fermi_level": {"−1.5 to 0 eV": 0.36, "−0.3 to 0 eV": 0.22, "0 to 0.3 eV": 0.12, "0 to 1.5 eV": 0.13}, "shares_at_the_fermi_level_percent": {"Al 3p": 49, "Sr 4d": 26, "Pt 5d": 10, "the rest": 16}, "states_at_the_fermi_level_per_eV_per_atom_of_its_element": {"Sr 4d": 0.3, "Pt 5d": 0.075, "Al 3p": 0.13}}, "structure": {"cell": {"a": 13.346, "b": 7.662, "c": 10.665, "beta": 114.76}, "sites": [["Sr", "8f", 0.1682, 0.0834, 0.2495], ["Pt", "4c", 0.25, 0.25, 0], ["Pt", "8f", 0.0849, 0.245, 0.5005], ["Al", "4e", 0, 0.3783, 0.25], ["Al", "8f", 0.0596, 0.0868, 0.9273], ["Al", "8f", 0.1008, 0.3192, 0.748], ["Al", "8f", 0.0997, 0.4167, 0.0524], ["Al", "8f", 0.2242, 0.4186, 0.4297]], "relaxed_in": "r²SCAN", "starting_structure": "a calculated one from the Alexandria database"}, "ground_state": {"method": "r²SCAN", "program": "our DFT code", "energy_above_hull_meV_per_atom": 11, "magnetic_order": "none"}, "notes_on_the_results": {"notes": ["Within 1.5 eV of the Fermi level the density of states, per eV and atom and averaged over about 0.1 eV, is highest (0.56) at the upper end of that range. Within 1.5 eV of the Fermi level it is lowest (0.027) at +0.90 eV."]}, "run_times": {"this_property": ["Our DFT code, r²SCAN single point with density of states, 2 runs (28 atoms, 6×6×6 k-mesh, 11×11×11 k-mesh for the density of states): 2.6 to 3.5 min each on 16 vCPUs (AMD EPYC).", "Of these, the runs added for the analysis of the shells (methods run: r²SCAN) used 42 vCPU-minutes.", "Of these, the runs added for the analysis of the Fermi level (methods run: r²SCAN) used 56 vCPU-minutes.", "A calculation may also rest on runs that weren't added for it."]}}